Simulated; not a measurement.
{"formula": "CdV2O(PO4)2", "space_group": "Pnma", "property": "a calculation that gave no result", "of": {"calculation": "magnetocrystalline anisotropy", "settings": {"functional": "r2SCAN", "self-consistent": false}}, "method": {"name": "magnetocrystalline anisotropy, for the crystal as relaxed in r²SCAN+U (U = 1 eV on V)", "program": "dft"}, "notes": ["The remaining notes are on the crystal's structure and ground state.", "In our tests on oxides, the gap in r²SCAN with a U missed measured ones by 0.5 eV on average, and was about as often too wide as too narrow.", "r²SCAN+U can choose the wrong magnetic order, or give one to a crystal that really has none."], "caution": "The crystal's structure or ground state is in some doubt; see the notes after the results.", "structure": {"cell": {"a": 14.393, "b": 6.315, "c": 7.25}, "sites": [["Cd", "4c", 0.2217, 0.25, 0.1236], ["V", "4a", 0, 0, 0], ["V", "4c", 0.1223, 0.25, 0.6512], ["P", "4c", 0.3074, 0.25, 0.6093], ["P", "4c", 0.4319, 0.25, 0.1288], ["O", "4c", 0.0005, 0.25, 0.5248], ["O", "4c", 0.0504, 0.25, 0.8733], ["O", "4c", 0.2349, 0.25, 0.4519], ["O", "4c", 0.2473, 0.25, 0.786], ["O", "4c", 0.481, 0.25, 0.3184], ["O", "8d", 0.1315, 0.5486, 0.1035], ["O", "8d", 0.1355, 0.5593, 0.6235]], "relaxed_in": "r²SCAN+U (U = 1 eV on V)", "starting_structure": "a measured one from the Crystallography Open Database"}, "ground_state": {"method": "r²SCAN+U", "program": "dft", "energy_above_hull_meV_per_atom": 0, "magnetic_order": "ferromagnetic", "kind_of_order_is_decided_in_this_method": false}, "notes_on_the_results": {"notes": ["The anisotropy is not settled, since the spins' response to spin–orbit coupling comes out unstable. An unstable response may be the method's fault, or the calculated collinear order may be no minimum.", "The remaining notes are on the crystal's structure and ground state.", "The magnetic order is undecided, since the lowest states are too close to rank with confidence.", "The gap depends on the order: in r²SCAN+U and on the same k-points, another state, with opposed spins and no net moment, has a gap that is 0.17 eV wider."]}, "run_times": {"this_calculation": ["r²SCAN single point with force-theorem magnetic anisotropy, stopped by an error, 3 runs (56 atoms, 18 k-points, spin-polarised): 2.4 to 4.8 min each on 16 vCPUs, summing to 10 min."]}}